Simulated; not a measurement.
{"formula": "TiVMn2As4", "space_group": "P2/m", "property": "a calculation that gave no result", "of": {"calculation": "magnetocrystalline anisotropy", "settings": {"functional": "r2SCAN", "self-consistent": false}}, "method": {"name": "magnetocrystalline anisotropy, for the crystal as relaxed in r²SCAN", "program": "dft"}, "notes": ["The remaining notes are on the crystal's structure and ground state.", "r²SCAN can give a metal moments that are too large, or that the real one lacks, and can choose the wrong order."], "structure": {"cell": {"a": 5.919, "b": 3.605, "c": 6.491, "beta": 90.32}, "sites": [["Ti", "1a", 0, 0, 0], ["V", "1h", 0.5, 0.5, 0.5], ["Mn", "1d", 0.5, 0, 0], ["Mn", "1f", 0, 0.5, 0.5], ["As", "2m", 0.2514, 0, 0.6687], ["As", "2n", 0.2543, 0.5, 0.1724]], "relaxed_in": "r²SCAN", "starting_structure": "a calculated one from the Materials Project"}, "ground_state": {"method": "r²SCAN", "program": "dft", "energy_above_hull_meV_per_atom": 25, "magnetic_order": "ferromagnetic"}, "notes_on_the_results": {"notes": ["The anisotropy is not settled, since the spins' response to spin–orbit coupling comes out unstable. An unstable response may be the method's fault, or the calculated collinear order may be no minimum."]}, "run_times": {"this_calculation": ["r²SCAN single point with force-theorem magnetic anisotropy, stopped by an error, 3 runs (8 atoms, 300 k-points, spin-polarised): 39 to 76 s each on 16 vCPUs (AMD EPYC), summing to 2.6 min."]}}